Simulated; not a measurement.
{"formula": "GdPuO4", "space_group": "I4_1/amd", "property": "effective masses", "method": {"name": "r²SCAN without spin–orbit coupling or phonons, as the bare bands' conductivity masses, averaged over each edge's carriers at 300 K", "program": "The DFT code and BoltzTraP2 26.3.1", "known_error": "We have no test on magnets or on bands as narrow as its electrons', whose masses depend strongly on the functional, and whose real carriers often hop as small polarons."}, "notes": ["A carrier's mass is the harmonic mean over directions.", "The distance to the next band is the least at one k-point, among the states within 0.1 eV of the edge.", "A density-of-states mass is that of one band with both spins which would hold as many carriers.", "The moments are held in their order, which a real crystal may have lost at 300 K. Another order, even of nearly the same energy, can halve or double a heavy mass.", "In reality an actinide's 5f bands are much changed by spin–orbit coupling and by correlation, which are left out, so the figures for any edge that is made of them are only a rough guide.", "The remaining notes are on the crystal's structure and ground state.", "A partly filled 5f shell has several states in r²SCAN, and a calculation can end in one that is up to 0.1 eV per atom above the lowest, with another gap and another ranking of the magnetic orders.", "r²SCAN puts the filled 5f levels of plutonium too high and the empty ones too low, so the real gap may be much wider than r²SCAN's, as it was by 1.5 to 2 eV in our tests of three dioxides.", "r²SCAN can choose the wrong magnetic order, or give one to a crystal that really has none."], "caution": "Some of these results are doubtful; see the notes after them.", "values": {"electron_mass_mₑ": 3.5, "electron_masses_by_direction_mₑ": {"in the ab plane": 3.6, "along c": 3.1}, "electron_density_of_states_mass_mₑ": 2.1, "effective_density_of_conduction_states_at_300_K_per_cm3": 7.8e+19, "conduction_bottom_at": "Γ", "distance_to_the_next_conduction_band_of_its_spin_eV": 0.08, "distance_to_the_conduction_bottom_of_the_other_spin_eV": 1.35, "hole_mass_mₑ": 1.3, "hole_masses_by_direction_mₑ": {"in the ab plane": 1.5, "along c": 1.1}, "hole_density_of_states_mass_mₑ": 0.81, "effective_density_of_valence_states_at_300_K_per_cm3": 1.8e+19, "valence_top_at": "Γ", "distance_to_the_next_valence_band_of_its_spin_eV": 0.17, "distance_to_the_valence_top_of_the_other_spin_eV": 0.74}, "structure": {"origin_choice": 2, "cell": {"a": 5.373, "c": 10.633}, "sites": [["Gd", "4a", 0, 0.75, 0.125], ["Pu", "4b", 0, 0.25, 0.375], ["O", "16f", 0.2665, 0, 0]], "relaxed_in": "r²SCAN", "starting_structure": "a guess, made by putting other elements into another crystal's structure, and relaxing or resizing it with learned potentials"}, "ground_state": {"method": "r²SCAN", "program": "dft", "energy_above_hull_meV_per_atom": 0, "magnetic_order": "ferromagnetic"}, "notes_on_the_results": {"notes": ["The gap of these bands, 0.44 eV, is well under HSE06's, 1.55, so their edges may be other states than the real ones, or have other shapes.", "The remaining notes are on the crystal's structure and ground state.", "The ground state's moments on plutonium are the spins alone, without the orbital moments that spin–orbit coupling brings. The real moments on plutonium, and their order, may be quite different, or they may vanish.", "The gap depends on the magnetic order: on the k-points of the final runs in r²SCAN, an order with opposed spins at +7.5 meV per Gd or Pu atom has a gap about 0.4 eV wider than the given order's."]}, "run_times": {"this_property": ["r²SCAN single point with band energies, 5 runs (12 atoms, 8×8×8 k-mesh, spin-polarised): from 35 s (bands at 46 k-points) to 79 s (bands at 192 k-points) on 16 vCPUs (Intel Xeon), summing to 4.6 min.", "BoltzTraP2, band interpolation and Boltzmann transport (12 atoms, 7 bands, 267 irreducible k-points): 7 s on 4 vCPUs (AMD EPYC).", "Together these used 74 vCPU-minutes."]}}